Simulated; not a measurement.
{"formula": "Tl2S", "space_group": "R3", "property": "the band gap as a Kohn–Sham gap plus an explicit derivative discontinuity", "method": {"name": "the GLLB-SC potential, starting from the crystal as relaxed in r²SCAN+rVV10", "program": "GPAW 26.7.0", "run_in": "GLLB-SC", "in_general": "Kuisma and colleagues' potential (2010) models exact exchange, and jumps when an electron is added. It runs self-consistently on the ground state's structure, in any antiferromagnetic order, without spin–orbit coupling. Against measured gaps (Tran and Blaha's list, 2017), at measured cells, ours err by 0.35 eV without bias for 29 common s–p semiconductors. They average 0.8 eV too high for 19 wide-gap insulators, and 0.9 too low for four copper(I) compounds. GPAW gives the levels and the discontinuity, and our own scripts find the band edges. Any check in JDFTx uses pseudopotentials from an atomic solver of our own, since it can't read GPAW's files."}, "values": {"band_gap_in_GLLB-SC_in_eV": 1.8, "excess_of_the_least_direct_gap_over_the_band_gap_in_GLLB-SC_in_eV": 0.16}, "structure": {"cell": {"a": 12.185, "c": 18.175}, "sites": [["Tl", "9b", 0.0758, 0.8754, 0], ["Tl", "9b", 0.0918, 0.5611, 0.9788], ["Tl", "9b", 0.0926, 0.5666, 0.3093], ["Tl", "9b", 0.197, 0.4231, 0.8488], ["Tl", "9b", 0.202, 0.0775, 0.8268], ["Tl", "9b", 0.2041, 0.0809, 0.4933], ["S", "3a", 0, 0, 0.1147], ["S", "3a", 0, 0, 0.3818], ["S", "3a", 0, 0, 0.7142], ["S", "9b", 0.0021, 0.6601, 0.1021], ["S", "9b", 0.0074, 0.3413, 0.7239]], "relaxed_in": "r²SCAN+rVV10", "starting_structure": "a measured one from the Crystallography Open Database"}, "notes_on_the_results": {"notes": ["Band gap in GLLB-SC, by GPAW, on the structure that r²SCAN+rVV10 gave: 1.80 eV, indirect, from Γ to the zone-boundary point k = (0, 0.5, 1). The least direct gap is 1.96 eV, at a point near k = (0.11, 0.16, 0.33). Here k is in the reciprocal axes of the conventional cell.", "The Kohn–Sham levels lie 1.25 eV apart, and the derivative discontinuity raises the empty ones by 0.55 eV.", "Band gap in r²SCAN+rVV10 itself, by our DFT code in the ground state: 1.16 eV, indirect, from Γ to a point near k = (0.15, 0.26, 0.78)."]}, "run_times": {"this_calculation": ["GPAW, GLLB-SC ground state and band-edge search (27 atoms, 3×3×3 k-mesh): 65 min on 16 vCPUs (Intel Xeon)."]}}